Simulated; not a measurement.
{"material": "amorphous SiO₂/largely crystalline HfO₂ with an oxide layer of 75% Nb and 25% Ga", "family": "dipole layers between amorphous silica and largely crystalline hafnia", "design": {"dopant": "Ga", "codopant": "Nb", "share": 75}, "added_cations_1e14_per_cm2": {"Ga": 1.81, "Nb": 5.44}, "method": "Learned potentials made this structure. NEP89 quenched the two films, and PET-MAD relaxed them, and then, with every mass set to 25 u, melted the middle of the stack at 5000 K, held it at 3200 K for 4.5 ps, cooled it to 1400 K in 9 ps and then to 100 K, and relaxed it. r²SCAN at 500 eV (PAW, Γ point, dipole correction) then relaxed it for up to 12 steps, towards 0.12 eV/Å. Atoms tagged 0 stayed where the potentials put them, and those tagged 2 moved as one body. The undoped stacks' and crystalline oxides' values were calculated beforehand in the DFT code, with the same PAW files. A threshold shift is the vacuum step of a blank, which is the same stack with a layer of HfO₂, less this stack's.", "check_against_measurements": "This method missed its check: for six elements, differences between mean shifts were 0.32 V off, where 0.25 was allowed and predicting no change gives 0.44. That supports a large change's direction, and not its size. The other quantities are unchecked. No measured shift was compared for Ga. No measured shift was compared for Nb.", "limits": "There is no silicon channel, gate metal or fixed charge, and the layer was put at the interface by hand. The potentials have no explicit long-range electrostatics. PET-MAD's energies favour large dipoles more than r²SCAN's do, so it probably exaggerates differences between layers. The slab's free faces can set its gap. The melt's height is fixed by an assumed volume for each oxide, which the added thickness mostly repeats.", "note": "This is one small glass. Its step scatters from glass to glass by 0.6 to 1.2 V, depending on the layer, so only the mean of many is a prediction. A state's shares are as the DFT code divides it among the atoms, and another division would give other shares.", "zero_of_the_shifts": "The blank only adds HfO₂ to HfO₂, which should shift nothing, yet its vacuum step lies 0.26 ± 0.05 V from that of the stack with no layer, for an unknown cause. So the zero of these shifts is unsure by about that much, and those from the blank were mostly more negative than the measured ones. This layer's mean shift is negative from the blank and positive from the stack with no layer, so the calculation doesn't show which way it moves a threshold.", "threshold_shift_of_all_cells_V": {"mean": -0.053, "standard_error": 0.064, "cells": 125, "mean_from_the_stack_with_no_layer": 0.201}, "r2SCAN": {"vacuum_step_hafnia_less_silica_eV": -0.902, "slab_gap_eV": 2.232, "highest_filled_state_shares": {"O": 0.96, "Si": 0.0, "Hf": 0.04, "Nb": 0.0, "Ga": 0.0}, "lowest_empty_state_shares": {"O": 0.32, "Si": 0.01, "Hf": 0.03, "Nb": 0.64, "Ga": 0.0}, "threshold_shift_V": -0.243, "largest_force_left_eV_per_angstrom": 0.115, "dopants": {"Ga": {"effective_coordination_number": 3.75, "oxygen_bond_angstrom": 1.841, "share_of_its_oxygens_on_Si": 0.67, "share_of_its_oxygens_on_Hf": 0.33}, "Nb": {"effective_coordination_number": 4.83, "oxygen_bond_angstrom": 1.942, "share_of_its_oxygens_on_Si": 0.12, "share_of_its_oxygens_on_Hf": 0.85}}, "Si_O_Si_bridges": 43, "oxygens_on_one_Si": 10, "O_O_bonds": 0}, "structure_from_the_learned_potentials": {"cell_angstrom": [10.5, 10.5, 30.0], "elements": "O O O O O O O O O Si O O Si Si O Si Si Si O O O O O O O Si O O O O O Si O O O O O O O O O O Si Si Si O Si O O O Si O O O Si Si O O Si Si Si O Si O Si Si O O Si O Si Si O Hf O O Hf Hf Hf O O Hf Hf O O O O Hf O O O O Hf Hf Hf Hf Hf O O O O Hf Hf O O O Hf O Hf O O O Hf Hf O O Hf O O Hf O Hf O O O Hf Hf O O O O O O Hf O O O O O O O O O O O O O O O O O Nb Nb O O Nb O Nb O O O Nb O O O Ga Nb Ga O O", "tags": "01101110110101000101001000100111001000011100110111111101000100000100111121112212122111121122111111222112222212221121222222121221111122122212111111111111111111111111111111", "positions_angstrom": [[2.528, 2.356, 8.038], [2.813, 8.047, 11.258], [0.83, 9.287, 10.224], [9.384, 2.866, 5.765], [2.776, 2.578, 12.714], [0.661, 3.736, 12.973], [9.191, 6.024, 12.427], [5.701, 1.542, 8.423], [4.549, 2.068, 10.792], [1.63, 7.865, 10.185], [9.777, 0.232, 6.035], [0.719, 6.666, 10.767], [1.121, 2.605, 8.812], [8.182, 1.398, 11.473], [4.651, 5.591, 5.496], [5.046, 5.304, 8.65], [5.757, 1.38, 6.811], [9.73, 9.486, 10.052], [10.267, 6.33, 7.851], [7.412, 0.54, 12.623], [6.161, 8.542, 8.153], [0.676, 4.146, 8.656], [4.879, 8.863, 12.671], [8.3, 8.687, 6.484], [2.06, 7.514, 8.636], [2.782, 2.344, 6.42], [4.289, 1.891, 16.546], [6.246, 7.569, 5.71], [6.214, 5.723, 7.618], [9.17, 0.32, 10.782], [9.075, 8.109, 10.645], [9.606, 6.597, 10.999], [2.756, 3.814, 5.732], [6.211, 10.37, 6.336], [7.142, 2.105, 10.478], [10.495, 1.789, 7.971], [9.468, 9.701, 8.49], [2.093, 6.323, 6.326], [4.251, 1.66, 6.197], [4.664, 9.326, 10.063], [1.176, 2.143, 10.339], [6.481, 7.735, 10.979], [6.706, 8.83, 6.656], [8.045, 3.649, 6.352], [3.854, 9.254, 11.478], [5.037, 1.425, 13.319], [3.29, 5.213, 6.314], [4.245, 6.398, 15.409], [3.186, 0.156, 11.88], [4.77, 6.666, 9.474], [3.912, 1.574, 12.174], [5.571, 4.036, 9.5], [7.141, 7.994, 13.687], [5.263, 6.283, 12.932], [1.117, 7.121, 7.365], [6.451, 0.881, 13.867], [1.428, 1.684, 5.771], [7.371, 4.934, 5.524], [9.78, 4.975, 8.617], [2.128, 3.712, 13.718], [6.162, 5.963, 6.013], [6.855, 2.518, 6.375], [9.676, 9.382, 6.919], [8.59, 4.231, 7.792], [10.389, 1.69, 6.339], [5.593, 8.065, 9.608], [3.717, 4.89, 7.844], [0.492, 8.458, 6.674], [5.999, 7.685, 12.549], [9.079, 5.431, 9.985], [5.728, 2.443, 9.763], [4.368, 5.516, 14.048], [3.566, 9.085, 24.504], [2.101, 1.803, 16.665], [0.145, 8.819, 17.335], [6.748, 1.728, 17.232], [1.817, 2.684, 24.074], [1.818, 7.933, 24.072], [5.876, 3.166, 15.908], [7.069, 6.644, 24.441], [1.762, 3.386, 18.078], [3.566, 5.269, 22.974], [5.318, 7.932, 24.073], [6.846, 7.724, 19.695], [6.106, 10.19, 14.942], [2.039, 3.189, 15.218], [3.798, 0.071, 20.789], [0.071, 0.019, 22.973], [0.738, 8.157, 14.745], [10.361, 0.299, 20.818], [0.065, 3.835, 24.498], [5.316, 9.399, 22.685], [3.3, 4.372, 19.059], [5.49, 1.539, 20.376], [5.305, 6.503, 20.379], [0.518, 10.232, 14.81], [8.604, 5.044, 16.451], [7.231, 0.128, 20.823], [0.068, 6.645, 24.44], [3.569, 1.395, 24.447], [1.818, 4.148, 22.682], [7.48, 9.499, 19.206], [5.383, 0.174, 16.843], [8.82, 9.403, 22.681], [1.82, 1.422, 22.492], [8.821, 6.674, 22.486], [8.817, 2.682, 24.067], [0.068, 9.086, 24.498], [8.898, 1.803, 20.463], [7.065, 3.833, 24.494], [5.314, 1.42, 22.486], [7.069, 1.393, 24.438], [8.66, 6.612, 20.321], [0.323, 9.85, 19.16], [5.317, 6.671, 22.489], [10.216, 3.067, 19.788], [5.316, 2.683, 24.068], [8.817, 4.152, 22.679], [8.823, 1.423, 22.485], [0.067, 5.268, 22.972], [1.82, 6.67, 22.489], [7.068, 0.017, 22.972], [7.379, 9.806, 17.173], [3.568, 3.836, 24.5], [8.85, 10.096, 15.255], [7.066, 5.268, 22.972], [3.568, 0.018, 22.978], [4.228, 2.706, 19.494], [6.686, 4.687, 16.738], [1.717, 5.632, 19.231], [3.824, 5.228, 20.809], [1.821, 8.757, 19.849], [1.82, 9.397, 22.68], [8.819, 7.935, 24.069], [7.122, 2.626, 20.242], [3.567, 6.643, 24.444], [0.068, 1.394, 24.444], [5.315, 4.15, 22.678], [6.1, 7.813, 16.482], [7.068, 9.084, 24.498], [9.005, 0.63, 18.623], [9.252, 8.511, 19.646], [0.423, 0.65, 13.136], [8.936, 5.555, 18.589], [8.681, 4.446, 14.639], [7.156, 2.041, 14.769], [8.968, 3.021, 16.999], [5.018, 4.096, 14.41], [5.493, 0.013, 18.902], [8.758, 7.191, 15.978], [0.187, 5.491, 16.84], [0.209, 4.66, 18.915], [3.341, 9.614, 19.263], [2.282, 0.257, 15.419], [7.012, 5.503, 20.842], [0.672, 7.337, 16.402], [2.049, 0.359, 18.377], [8.62, 1.236, 16.758], [9.132, 2.619, 12.042], [0.074, 1.129, 16.342], [2.424, 7.19, 16.992], [7.611, 8.563, 15.454], [4.654, 5.676, 18.276], [10.251, 5.47, 20.73], [4.278, 7.91, 19.271], [0.536, 2.035, 12.003], [4.378, 7.253, 17.103], [9.368, 4.322, 13.017], [3.987, 9.249, 17.225], [2.854, 5.152, 13.538]]}, "structure_after_r2SCAN": {"cell_angstrom": [10.5, 10.5, 30.0], "elements": "O O O O O O O O O Si O O Si Si O Si Si Si O O O O O O O Si O O O O O Si O O O O O O O O O O Si Si Si O Si O O O Si O O O Si Si O O Si Si Si O Si O Si Si O O Si O Si Si O Hf O O Hf Hf Hf O O Hf Hf O O O O Hf O O O O Hf Hf Hf Hf Hf O O O O Hf Hf O O O Hf O Hf O O O Hf Hf O O Hf O O Hf O Hf O O O Hf Hf O O O O O O Hf O O O O O O O O O O O O O O O O O Nb Nb O O Nb O Nb O O O Nb O O O Ga Nb Ga O O", "tags": "01101110110101000101001000100111001000011100110111111101000100000100111121112212122111121122111111222112222212221121222222121221111122122212111111111111111111111111111111", "positions_angstrom": [[2.528, 2.356, 8.038], [2.833, 8.069, 11.273], [0.878, 9.316, 10.201], [9.384, 2.866, 5.765], [2.833, 2.626, 12.646], [0.745, 3.82, 12.924], [9.223, 6.077, 12.42], [5.701, 1.542, 8.423], [4.634, 2.038, 10.78], [1.661, 7.885, 10.185], [9.777, 0.232, 6.035], [0.744, 6.691, 10.762], [1.121, 2.605, 8.812], [8.262, 1.476, 11.395], [4.651, 5.591, 5.496], [5.046, 5.304, 8.65], [5.757, 1.38, 6.811], [9.781, 9.522, 10.044], [10.267, 6.33, 7.851], [7.452, 0.62, 12.511], [6.161, 8.542, 8.153], [0.676, 4.146, 8.656], [4.936, 8.871, 12.655], [8.3, 8.687, 6.484], [2.06, 7.514, 8.636], [2.782, 2.344, 6.42], [4.433, 1.938, 16.448], [6.246, 7.569, 5.71], [6.214, 5.723, 7.618], [9.252, 0.385, 10.736], [9.124, 8.158, 10.657], [9.634, 6.638, 10.987], [2.756, 3.814, 5.732], [6.211, 10.37, 6.336], [7.238, 2.184, 10.387], [10.495, 1.789, 7.971], [9.468, 9.701, 8.49], [2.093, 6.323, 6.326], [4.251, 1.66, 6.197], [4.672, 9.328, 10.058], [1.216, 2.144, 10.327], [6.554, 7.794, 10.927], [6.706, 8.83, 6.656], [8.045, 3.649, 6.352], [3.888, 9.265, 11.482], [5.089, 1.502, 13.306], [3.29, 5.213, 6.314], [4.33, 6.528, 15.277], [3.236, 0.171, 11.903], [4.789, 6.661, 9.494], [3.966, 1.592, 12.158], [5.573, 4.043, 9.497], [7.257, 8.078, 13.607], [5.412, 6.311, 12.85], [1.117, 7.121, 7.365], [6.545, 1.0, 13.776], [1.428, 1.684, 5.771], [7.371, 4.934, 5.524], [9.78, 4.975, 8.617], [2.234, 3.806, 13.626], [6.162, 5.963, 6.013], [6.855, 2.518, 6.375], [9.676, 9.382, 6.919], [8.59, 4.231, 7.792], [10.389, 1.69, 6.339], [5.602, 8.071, 9.6], [3.717, 4.89, 7.844], [0.492, 8.458, 6.674], [6.097, 7.738, 12.499], [9.098, 5.459, 9.986], [5.778, 2.46, 9.742], [4.469, 5.593, 13.956], [3.726, 9.206, 24.392], [2.264, 1.908, 16.561], [0.295, 9.013, 17.154], [6.911, 1.791, 17.085], [1.977, 2.806, 23.962], [1.977, 8.055, 23.959], [6.005, 3.249, 15.83], [7.229, 6.766, 24.328], [1.928, 3.484, 17.975], [3.726, 5.391, 22.861], [5.477, 8.054, 23.96], [7.002, 7.847, 19.627], [6.262, 10.295, 14.843], [2.19, 3.322, 15.141], [3.962, 0.182, 20.683], [0.23, 0.141, 22.861], [0.831, 8.205, 14.621], [10.522, 0.401, 20.704], [0.225, 3.956, 24.385], [5.476, 9.521, 22.572], [3.466, 4.48, 18.952], [5.658, 1.65, 20.265], [5.468, 6.62, 20.29], [0.655, 10.297, 14.763], [8.714, 5.159, 16.395], [7.391, 0.24, 20.717], [0.228, 6.767, 24.328], [3.728, 1.516, 24.334], [1.978, 4.27, 22.57], [7.636, 9.6, 19.113], [5.529, 0.219, 16.738], [8.979, 9.525, 22.568], [1.979, 1.544, 22.38], [8.98, 6.796, 22.374], [8.977, 2.804, 23.955], [0.228, 9.208, 24.386], [9.061, 1.918, 20.362], [7.224, 3.954, 24.381], [5.474, 1.542, 22.374], [7.228, 1.515, 24.325], [8.82, 6.721, 20.219], [0.477, 9.947, 19.06], [5.477, 6.793, 22.376], [10.38, 3.17, 19.672], [5.475, 2.805, 23.955], [8.976, 4.273, 22.567], [8.982, 1.545, 22.372], [0.226, 5.39, 22.86], [1.98, 6.792, 22.376], [7.227, 0.138, 22.859], [7.547, 9.871, 17.091], [3.727, 3.957, 24.388], [8.967, 10.194, 15.155], [7.226, 5.39, 22.86], [3.727, 0.139, 22.865], [4.424, 2.82, 19.35], [6.812, 4.764, 16.68], [1.874, 5.743, 19.111], [3.997, 5.332, 20.688], [1.97, 8.858, 19.729], [1.98, 9.519, 22.568], [8.978, 8.057, 23.956], [7.29, 2.72, 20.081], [3.727, 6.765, 24.332], [0.227, 1.515, 24.332], [5.474, 4.271, 22.565], [6.159, 8.014, 16.344], [7.228, 9.206, 24.385], [9.163, 0.743, 18.527], [9.419, 8.602, 19.495], [0.497, 0.715, 13.101], [9.075, 5.676, 18.499], [8.797, 4.513, 14.607], [7.264, 2.186, 14.618], [9.119, 3.134, 16.959], [5.1, 4.183, 14.37], [5.652, 0.125, 18.791], [8.88, 7.297, 15.926], [0.316, 5.594, 16.754], [0.369, 4.773, 18.805], [3.492, 9.727, 19.159], [2.42, 0.35, 15.316], [7.164, 5.614, 20.73], [0.742, 7.449, 16.289], [2.197, 0.481, 18.285], [8.794, 1.356, 16.691], [9.209, 2.682, 11.996], [0.223, 1.269, 16.216], [2.512, 7.333, 16.87], [7.742, 8.677, 15.361], [4.748, 5.789, 18.097], [10.411, 5.585, 20.618], [4.447, 8.022, 19.144], [0.616, 2.106, 11.996], [4.447, 7.379, 16.979], [9.441, 4.371, 12.971], [4.064, 9.382, 17.137], [2.976, 5.229, 13.392]]}, "run_times": ["melt and quench of 2 cells with the learned potential PET-MAD, 64 runs (170 atoms): 2,083 to 6,668 s each on 4 vCPUs (AMD EPYC, Intel Xeon).", "r²SCAN relaxation, 128 runs (170 atoms): 102 to 1,479 s each on 16 vCPUs (AMD EPYC, Intel Xeon).", "HSE06 single point, 4 runs (170 atoms): 487 to 857 s each on 16 vCPUs (AMD EPYC, Intel Xeon)."]}